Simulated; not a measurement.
{"formula": "Hg2O2HBr", "space_group": "Cmmm", "property": "spin–orbit splittings at the band edges", "method": {"name": "r²SCAN with spin–orbit coupling", "program": "dft", "known_error": "In our tests on 11 semiconductors with no atom heavier than tellurium, r²SCAN's split-off energies were typically 5% under the measured ones (in Carrier and Wei, arXiv:cond-mat/0403409), while its gaps are usually too narrow, and its spin splittings have had only one test against measurement (Sakano et al., arXiv:1205.3005)."}, "notes": ["The bands, and so the gap, were made self-consistent with spin–orbit coupling, with no atom moved.", "The crystal has an inversion, which with time reversal keeps every level twofold, so no band's spins are split.", "Coordinates of k are in the reciprocal axes of the conventional cell.", "The remaining notes are on the crystal's structure and ground state.", "The gap in r²SCAN is typically 20 to 30% too narrow, by our tests.", "With spin–orbit coupling a gap in r²SCAN is usually too narrow, so it needn't be nearer the real one than the gap without."], "structure": {"cell": {"a": 6.961, "b": 8.699, "c": 3.84}, "sites": [["Hg", "4e", 0.25, 0.25, 0], ["O", "4i", 0, 0.1361, 0], ["H", "2a", 0, 0, 0], ["Br", "2c", 0.5, 0, 0.5]], "relaxed_in": "r²SCAN", "starting_structure": "a calculated one from the Alexandria database"}, "values": {"r²SCAN_gap_without_the_coupling_eV": 1.36, "r²SCAN_gap_with_the_coupling_eV": 1.23, "valence_top_at": "zone-boundary point k = (0, 1, 0)", "conduction_bottom_at": "Γ", "valence_split_off_energy_eV": 0.46, "valence_spin_splitting_meV": 0, "valence_spin_splitting_coefficient_α_eV_Å": 0, "conduction_spin_splitting_meV": 0, "conduction_spin_splitting_coefficient_α_eV_Å": 0}, "ground_state": {"method": "r²SCAN", "program": "dft", "energy_above_hull_meV_per_atom": 45, "magnetic_order": "none"}, "notes_on_the_results": {"notes": ["Without the coupling, the valence edge at the zone-boundary point k = (0, 1, 0) has three levels within 126 meV. With it, the second pair of levels there lies 60 meV lower than the first, and the third 503 meV lower. That fits one threefold level which the crystal field has split, with a split-off energy of 463 meV, though the levels' orbitals weren't examined.", "Without the coupling, the conduction edge isn't a threefold level that lies clear of the other bands, so it gets no split-off energy.", "The remaining notes are on the crystal's structure and ground state.", "The crystal's relaxation began in space group Cmc2_1 with 12 atoms in the primitive cell, and ended within 0.03 Å of the higher symmetry of space group Cmmm."]}, "run_times": {"this_property": ["r²SCAN+SOC single point with band energies (6 atoms, 80 k-points, with a search for the band edges over many further k-points): 5 s on 16 vCPUs (Intel Xeon)."]}}